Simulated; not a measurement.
{"formula": "NaLiUF6", "space_group": "P4_2nm", "property": "magnetic ground state among collinear orders", "method": {"name": "r²SCAN+U (U = 1 eV on uranium)", "program": "dft", "known_error": "On oxides and halides of Ce and uranium we have tested it on only two measured magnets, which are too few to give its error."}, "notes": ["The moments are spins alone, and a site's is that within a sphere whose radius is about 0.4 of its atom's shortest bond.", "The values with spin–orbit coupling rest on a further run, with no atom moved and the spins started along c. All the others leave it out. A small change in an actinide's spin doesn't show that the coupling matters little.", "The moments on uranium are the spins alone, without the orbital moment, which opposes the spin and is usually as large or larger. The real moments on uranium, and their order, may be quite different, or they may vanish.", "In our tests on UO₂, CeO₂ and CeF₃, the gap in r²SCAN+U was about 1 to 3 eV too narrow (against the measured gaps in Chen and Kaltsoyannis, J. Phys. Chem. C 126, 11426, 2022; Lukens et al., Chemical Science, 2023; and Itoh et al., Journal of Luminescence, 2009).", "With spin–orbit coupling a gap in r²SCAN+U is usually too narrow, so it needn't be nearer the real one than the gap without."], "caution": "Some of these results are doubtful; see the notes after them.", "values": {"magnetic_order": "ferromagnetic", "kind_of_order_is_decided_in_this_method": false, "net_moment_μB_per_formula_unit": 2.0, "magnetisation_T": 0.18, "site_moments_μB": {"U": 1.66}, "with_spin_orbit": {"sizes_of_spin_moments_μB": {"U": 1.58}, "net_spin_moment_μB_per_formula_unit": 1.91}, "without_it_on_the_same_k_points": {"sizes_of_spin_moments_μB": {"U": 1.66}, "net_spin_moment_μB_per_formula_unit": 2.0}, "list_of_orders": [{"order": "spins opposed in half of the U–U pairs at 5.04 Å, none at 6.11 Å and none at 6.13 Å", "energy_meV_per_magnetic_atom": -0.2}, {"order": "spins opposed in all of the U–U pairs at 5.04 Å, all at 6.11 Å and none at 6.13 Å", "energy_meV_per_magnetic_atom": -0.2}, {"order": "spins opposed in half of the U–U pairs at 5.04 Å, none at 6.11 Å and all at 6.13 Å", "energy_meV_per_magnetic_atom": -0.2}, {"order": "spins opposed in half of the U–U pairs at 5.04 Å, half at 6.11 Å and half at 6.13 Å", "energy_meV_per_magnetic_atom": -0.2}, {"order": "parallel spins", "energy_meV_per_magnetic_atom": 0}]}, "structure": {"cell": {"a": 5.037, "c": 10.066}, "sites": [["Na", "2a", 0, 0, 0], ["Li", "2a", 0, 0, 0.3268], ["U", "2a", 0, 0, 0.6645], ["F", "4c", 0.1878, 0.1878, 0.4922], ["F", "4c", 0.1923, 0.1923, 0.1763], ["F", "4c", 0.2083, 0.2083, 0.8243]], "relaxed_in": "r²SCAN+U (U = 1 eV on uranium)", "starting_structure": "a calculated one from the Alexandria database"}, "ground_state": {"method": "r²SCAN+U", "program": "dft", "energy_above_hull_meV_per_atom": 78}, "notes_on_the_results": {"notes": ["By their coarse meshes of k-points, the list's energies can be several meV off.", "The lowest orders that were compared lie within 1 meV per magnetic atom of each other, so in this method the crystal would order only below about 10 K, if at all, unless other pairs of spins couple more strongly.", "The magnetic order is undecided, since the lowest states are too close to rank with confidence. One of them has opposed spins and no net moment, and the values are for another.", "This is the lowest state found from 13 collinear starts. The list's distances and energies, per U, are from rougher runs with fewer k-points, on the structure relaxed from parallel spins. The differences below zero are too small for those runs to tell, and the lowest had no final run. The list leaves out further states, from −0.2 up.", "An order of the f orbitals strains the crystal by up to 1.1% and shifts atoms by up to 0.05 Å, which is averaged out in the structure that is given.", "The electrons with a U may settle in several states, and this is the lowest that a search found in this cell. The orbitals with a U have less symmetry than the starting structure, and the atoms were free to follow. An order of f orbitals can distort a crystal far more here than it really does. A run that starts from free atoms' orbitals, with high parallel spins, ends instead in another insulating state. That lies 4 meV per atom above the lowest state that a search of the orbitals finds, with both on a starting guess that a learned potential had relaxed and DFT hadn't."]}}